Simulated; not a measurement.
{"formula": "Na2CeVCl8", "space_group": "P2/m", "property": "band gap", "method": {"name": "HSE06, without phonons or spin–orbit coupling", "program": "dft", "known_error": "In our tests on 44 magnetic insulators of 3d metals, HSE06 missed the measured gap, mostly an edge of absorption, by 0.7 eV on average, and was usually too wide."}, "notes": ["Whether the gap is direct is judged in the zone of the magnetic cell, which is twice as large as the crystal's primitive cell and folds its bands.", "HSE06 can hold up moments and open a false gap in a compound that is really a metal, as many with one d electron or a mixed valence are.", "The remaining notes are on the crystal's structure and ground state.", "r²SCAN leaves the 4f electron of trivalent Ce at the Fermi level, which can make an insulator a metal. A partly filled 4f shell has several states in r²SCAN, and a calculation can end in one that is up to 0.1 eV per atom above the lowest.", "r²SCAN+U+rVV10 can choose the wrong magnetic order, or give one to a crystal that really has none."], "structure": {"cell": {"a": 6.07, "b": 7.944, "c": 6.339, "beta": 91.77}, "sites": [["Na", "2i", 0, 0.2658, 0], ["Ce", "1g", 0.5, 0, 0.5], ["V", "1h", 0.5, 0.5, 0.5], ["Cl", "2m", 0.2368, 0, 0.1534], ["Cl", "2n", 0.2729, 0.5, 0.1932], ["Cl", "4o", 0.2716, 0.279, 0.6492]], "relaxed_in": "r²SCAN+U+rVV10 (U = 1 eV on V)", "starting_structure": "a calculated one from the Alexandria database"}, "values": {"band_gap_eV": 2.5, "gap_type": "direct", "least_direct_gap_eV": 2.5, "sizes_of_the_largest_moments_within_atomic_spheres_μB": {"V": 1.75, "Ce": 0.98}}, "ground_state": {"method": "r²SCAN+U+rVV10", "program": "dft", "energy_above_hull_meV_per_atom": 61, "band_gap_eV": 0.09, "magnetic_order": "antiferromagnetic"}, "run_times": {"this_property": ["HSE06 single point with band energies, 2 runs (24 atoms, 18 k-points, spin-polarised): 12 min (bands at 6 k-points) and 14 min (bands at 7 k-points) on 32 vCPUs (Intel Xeon)."]}}